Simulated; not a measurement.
{"formula": "AgInS2", "space_group": "I-42d", "property": "spin–orbit splittings at the band edges", "method": {"name": "r²SCAN with spin–orbit coupling", "program": "dft", "known_error": "In our tests on 11 semiconductors with no atom heavier than tellurium, r²SCAN's split-off energies were typically 5% under the measured ones (in Carrier and Wei, arXiv:cond-mat/0403409), while its gaps are usually too narrow, and its spin splittings have had only one test against measurement (Sakano et al., arXiv:1205.3005)."}, "notes": ["The bands, and so the gap, were made self-consistent with spin–orbit coupling, with no atom moved.", "The remaining notes are on the crystal's structure and ground state.", "r²SCAN puts Cu's and Ag's filled d levels too high, so such a compound's gap is typically 0.6 to 1.1 eV too narrow, and can close."], "caution": "Some of these results are doubtful; see the notes after them.", "values": {"r²SCAN_gap_without_the_coupling_eV": 0.82, "r²SCAN_gap_with_the_coupling_eV": 0.81, "valence_top_at": "Γ", "conduction_bottom_at": "Γ", "valence_spin_splitting_meV": 2, "valence_spin_splitting_coefficient_α_eV_Å": 0.08, "conduction_spin_splitting_meV": 0, "conduction_spin_splitting_coefficient_α_eV_Å": 0.06}, "measured": ["The measured band gap is 1.87 eV, at room temperature, taken here to be of the form with space group I-42d (quoted by Baimuratov et al., arXiv:1904.04016, 2019).", "A measured gap includes the effects of vibrations and of spin–orbit coupling, which usually narrow it, and an optical one is lower again by the exciton's binding. Where the gap is indirect, a value that isn't said to be direct or indirect may be the lowest direct gap.", "Measured: band gap 1.9 eV (chalcopyrite).", "Measured: band gap 1.87 eV (tetragonal chalcopyrite).", "Measured: band gap 1.9 eV (chalcopyrite, direct, at unspecified low temperature, electroreflectance)."], "structure": {"cell": {"a": 5.898, "c": 11.327}, "sites": [["Ag", "4a", 0, 0, 0], ["In", "4b", 0, 0, 0.5], ["S", "8d", 0.2619, 0.25, 0.125]], "relaxed_in": "r²SCAN", "starting_structure": "a measured one from the Crystallography Open Database"}, "ground_state": {"method": "r²SCAN", "program": "dft", "energy_above_hull_meV_per_atom": 0, "magnetic_order": "none"}, "notes_on_the_results": {"notes": ["r²SCAN's gap with the coupling, 0.81 eV, is well under HSE06's with spin–orbit coupling, 1.46, which can make the spin splittings many times too large.", "Without the coupling, the valence edge at Γ has three levels within 189 meV. With it, the second pair of levels there lies 181 meV lower than the first, and the third 211 meV lower. The closest fit to one threefold level has a split-off energy of 50 meV. That doesn't count as a value, since unrelated levels can fit an energy so far under their spread by chance.", "Without the coupling, the conduction edge isn't a threefold level that lies clear of the other bands, so it gets no split-off energy.", "Spins at the valence edge: the band's two branches lie 1.9 meV apart. The edge lies 0.011 Å⁻¹ from Γ, where time reversal makes them meet, and under 1 meV higher than the band there. Near Γ they part by 2αk, with a linear coefficient α of 0.08 eV Å across [0 0 1] and next to nothing along it. The spins turn the opposite way to k as k goes round the point, in Dresselhaus's pattern. Their component along any one axis makes up at most 50% of their squared length, with each direction of k weighted by its splitting squared.", "Spins at the conduction edge: the band's two branches lie within 1 meV of each other. Near Γ they part by 2αk, with a linear coefficient α of 0.06 eV Å across [0 0 1] and next to nothing along it. The spins turn the opposite way to k as k goes round the point, in Dresselhaus's pattern. Their component along any one axis makes up at most 50% of their squared length, with each direction of k weighted by its splitting squared."]}, "run_times": {"this_property": ["r²SCAN+SOC single point with band energies (8 atoms, 75 k-points, with a search for the band edges): 57 s on 16 vCPUs (Intel Xeon)."]}}